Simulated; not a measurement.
{"formula": "Ca3Ga4Al7", "space_group": "C2/m", "property": "electric field gradients and quadrupole couplings", "method": {"name": "r²SCAN", "program": "dft", "known_error": "In our tests on 74 crystals, 83 quadrupole couplings of various elements lay typically 10% from the measured ones, and within 25% four times in five, though small ones can be far off."}, "notes": ["The gradients are for atoms at rest. Vzz is the tensor's principal value of largest size. A coupling is the size of eQVzz/h, for the isotope's tabulated quadrupole moment Q (Stone, IAEA, INDC(NDS)-0833, 2021). A site's number counts its element's sites in the structure's order."], "caution": "Some of these results are doubtful; see the notes after them.", "values": {"sites": {"Ca1": {"Vzz_1e21_V_per_m2": -0.57, "asymmetry": 0.28, "isotope": "43Ca", "quadrupole_coupling_size_MHz": 0.562, "highest_NQR_line_MHz": 0.12}, "Ca2": {"Vzz_1e21_V_per_m2": 0.84, "asymmetry": 0.46, "isotope": "43Ca", "quadrupole_coupling_size_MHz": 0.832, "highest_NQR_line_MHz": 0.174}, "Ga1": {"Vzz_1e21_V_per_m2": 2.63, "asymmetry": 0.47, "isotope": "69Ga", "quadrupole_coupling_size_MHz": 10.9, "highest_NQR_line_MHz": 5.65}, "Ga2": {"Vzz_1e21_V_per_m2": 1.15, "asymmetry": 0.27, "isotope": "69Ga", "quadrupole_coupling_size_MHz": 4.76, "highest_NQR_line_MHz": 2.41}, "Al1": {"Vzz_1e21_V_per_m2": -1.16, "asymmetry": 0.65, "Vzz_axis": "at 53° to its shortest bond (to Ga)", "isotope": "27Al", "quadrupole_coupling_size_MHz": 4.11, "highest_NQR_line_MHz": 1.15}, "Al2": {"Vzz_1e21_V_per_m2": 1.47, "asymmetry": 0.75, "Vzz_axis": "at 90° to its shortest bond (to Ga)", "isotope": "27Al", "quadrupole_coupling_size_MHz": 5.22, "highest_NQR_line_MHz": 1.44}, "Al3": {"Vzz_1e21_V_per_m2": 0.69, "asymmetry": 0.39, "Vzz_axis": "at 79° to its shortest bond (to Ga)", "isotope": "27Al", "quadrupole_coupling_size_MHz": 2.46, "highest_NQR_line_MHz": 0.718}, "Al4": {"Vzz_1e21_V_per_m2": -1.11, "asymmetry": 0.45, "Vzz_axis": "at 27° to its shortest bond (to Ga)", "isotope": "27Al", "quadrupole_coupling_size_MHz": 3.94, "highest_NQR_line_MHz": 1.14}}}, "structure": {"cell": {"a": 15.983, "b": 4.226, "c": 9.923, "beta": 125.48}, "sites": [["Ca", "2a", 0, 0, 0], ["Ca", "4i", 0.3133, 0, 0.3101], ["Ga", "4i", 0.1269, 0, 0.8445], ["Ga", "4i", 0.3426, 0, 0.7277], ["Al", "2c", 0, 0, 0.5], ["Al", "4i", 0.1564, 0, 0.4293], ["Al", "4i", 0.3257, 0, 0.9734], ["Al", "4i", 0.4938, 0, 0.7023]], "relaxed_in": "r²SCAN", "starting_structure": "a calculated one from the Alexandria database"}, "ground_state": {"method": "r²SCAN", "program": "dft", "energy_above_hull_meV_per_atom": 35, "magnetic_order": "none"}, "notes_on_the_results": {"notes": ["By Löwdin's projections, Al1's p orbital along the axis of Vzz holds 0.75 electrons, and the two across it 0.66 each on average; Al2's p orbital along the axis of Vzz holds 0.61 electrons, and the two across it 0.71 each on average; Al4's p orbital along the axis of Vzz holds 0.77 electrons, and the two across it 0.67 each on average. These counts move charge from anions to cations, so they compare only between sites with like neighbours, and to about 0.03 electron. In our tests an imbalance of under 0.2 electron followed the gradient poorly.", "At Ca1, Ca2, Ga1 and Ga2, a coarser mesh of k-points may change the gradient by up to a quarter, or by 0.04 × 10²¹ V/m² where it is small."]}, "run_times": {"this_property": ["r²SCAN single point with electric field gradients, 2 runs (14 atoms): 12 s (375 k-points) and 18 s (675 k-points) on 16 vCPUs (AMD EPYC).", "r²SCAN single point (14 atoms, 375 k-points): 15 s on 16 vCPUs (AMD EPYC).", "Together these used 12 vCPU-minutes."]}}